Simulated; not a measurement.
{"formula": "ZnScMo3O8", "space_group": "Cc", "property": "Bader charges", "method": {"name": "r²SCAN+U (U = 2.7 eV on Mo), with Bader's analysis of the density", "program": "our DFT code", "known_error": "In our tests on over 100 crystals, our DFT code's and VASP's mean charges of an element differed by 0.01 e in the median, and by about 0.3 e at most, in perchlorates, where our DFT code's match a calculation with all the electrons."}, "notes": ["Sites are numbered by element in the order of the structure's list, and are given only where an element's atoms differ by 0.05 e or more.", "A Bader charge is not an oxidation state: in a salt it's usually smaller, and in an alloy it also counts how the atoms share the space.", "Our own script averages the atoms' charges, and gives any maximum of the density on a bond between two like atoms of a non-metal or metalloid to those atoms.", "The remaining notes are on the crystal's structure and ground state.", "The gap in r²SCAN+U may be too narrow, but a U on Mo or W can also open a gap in a crystal that is really a metal.", "r²SCAN+U can choose the wrong magnetic order, or give one to a crystal that really has none.", "With a U, an order of the d orbitals can distort a crystal far more than it really does."], "caution": "The crystal's structure or ground state is in some doubt; see the notes after the results.", "values": {"mean_charges_e": {"Zn": 1.36, "Sc": 2.14, "Mo": 2.18, "O": -1.26}, "charges_of_unlike_sites_e": {"Mo1": 2.3, "Mo2": 1.94, "Mo3": 2.3, "O1": -1.23, "O2": -1.3, "O3": -1.23, "O4": -1.23, "O5": -1.29, "O6": -1.3, "O7": -1.3, "O8": -1.18}, "mean_basin_volumes_Å3": {"Zn": 10.9, "Sc": 8.5, "Mo": 11.2, "O": 13.1}}, "structure": {"cell": {"a": 6.078, "b": 10.665, "c": 9.732, "beta": 90.52}, "sites": [["Zn", "4a", 0, 0.165, 0], ["Sc", "4a", 0.0054, 0.1682, 0.6017], ["Mo", "4a", 0.2354, 0.4203, 0.8175], ["Mo", "4a", 0.2381, 0.0865, 0.3234], ["Mo", "4a", 0.4983, 0.1624, 0.8185], ["O", "4a", 0.0055, 0.3304, 0.7179], ["O", "4a", 0.2202, 0.2489, 0.4521], ["O", "4a", 0.2516, 0.0876, 0.7195], ["O", "4a", 0.2538, 0.4144, 0.2208], ["O", "4a", 0.2745, 0.26, 0.9446], ["O", "4a", 0.4829, 0.484, 0.9534], ["O", "4a", 0.4837, 0.3296, 0.7009], ["O", "4a", 0.4905, 0.0005, 0.9324]], "relaxed_in": "r²SCAN+U (U = 2.7 eV on Mo)", "starting_structure": "a calculated one from the Materials Project"}, "ground_state": {"method": "r²SCAN+U", "program": "our DFT code", "energy_above_hull_meV_per_atom": 63, "magnetic_order": "antiferromagnetic", "kind_of_order_is_decided_in_this_method": false}, "notes_on_the_results": {"notes": ["The remaining notes are on the crystal's structure and ground state.", "The crystal's relaxation began in space group P6_3mc with 26 atoms in the primitive cell, and didn't keep that symmetry.", "The magnetic order is undecided, since the lowest states are too close to rank with confidence.", "Against the structure on which the magnetic orders were first compared, the lowest one's relaxation strains the crystal by up to 2.9% and shifts atoms by up to 0.06 Å.", "A U works against bonds between atoms of Mo or W, and favours moments in their place: in our tests with r²SCAN, it removed the pairs of MoO₂'s measured structure, and took the real La₂Mo₂O₇ from 9 to 67 meV per atom above the hull. Here such atoms have moments and lie near enough to bond, so those moments, the structure and any gap may be false, and the crystal may seem more stable than it is."]}, "run_times": {"this_property": ["Our DFT code, r²SCAN+U single point with Bader charges (52 atoms, 60 k-points, spin-polarised): 3.1 min on 16 vCPUs (AMD EPYC)."]}}